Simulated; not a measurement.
{"what": "Modifying a surface, as before an etch: added H, on bare Ru(10-10)", "coverage": "2 H atoms in the cell, which is 2.2 per nm², or 1/4 for each (1×1) cell of the unreconstructed face", "series": "The coverage changes, through 1, 2, 4, 6, 8, 12, 16 and 24 in the cell.", "method": "Plane-wave PAW DFT in our DFT code, with a smooth cutoff centred on 570 eV, a shifted 3×4 mesh, a dipole correction, and Gaussian smearing of 0.2 eV, extrapolated to zero. Slabs and gases were relaxed in r²SCAN+rVV10. RPBE and rev-vdW-DF2 are single points on the r²SCAN+rVV10 structures and lattice, and of those only rev-vdW-DF2 has dispersion. The cell keeps the untreated lattice, so a modified layer can be strained. Energies have no zero-point, thermal or spin–orbit terms, and none is a barrier. Each slab's energy had a search for lower electronic states, spin-polarised ones included. Each gas is the lowest of a few shapes, in each functional's own lowest spin, which needn't be the measured ground state.", "starting_surface": "Ru₆₄, over 91.7 Å². The slab was cut from the bulk crystal, with 8 atomic layers. The lowest 2 are held at the bulk's places.", "search": "Basin hopping with short anneals, on the learned potentials PET-MAD-XS and PET-MAD-S (1.6), which have no spin, tried 8,152 structures, with the added atoms on the surface, in its bonds and beneath it. The lowest structures with other added elements were also tried here, first on a learned potential. The surface's own atoms could move, but none was added or lost. A structure didn't count if a molecule had come off (but for a hydride that hydrogen bonds hold), if two like added atoms had bonded, if one lay among the held atoms, or if it stood over 6 Å above the starting top. DFT calculated 15 of them and relaxed 11, with PET-MAD-S choosing the optimiser's steps. The lowest in this cell needn't be the real surface's form, nor one that it can reach.", "known_errors": "This kind's check against measurements passed for structures, and missed for energies and levels. In r²SCAN+rVV10, 25 bond lengths of adatoms on metals, Si and Ge were off by a mean 1.3% (0.03 Å), and the commonest site was right in all 30 layers, though for I on Ni(100) the lowest structure was a rebuilt one, and not the measured overlayer. It overbound H, O, Cl and I on metals by a mean 12% of the bond to the free atom (0.41 eV in 14 cases, against a mark of 8%), and by 28% in the four with a halogen. On those 14, rev-vdW-DF2 erred by 12% and RPBE by 5%. They take the lowest calculated coverage, which can be below the measured one. In r²SCAN+rVV10, eight changes of a work function, ionisation energy or electron affinity were off by a mean 38% (0.51 eV, against a mark of 25%), and 11 of 12 measured signs were right. The largest error was 87% (2.6 eV), for O on diamond, where the search found a rebuilt layer that the real surface needn't have. Against nine measured enthalpies of reactions among main-group gases, the bare electronic energies were off by a mean 2% (0.16 eV) in r²SCAN+rVV10, 8% in RPBE, 5% in rev-vdW-DF2 and 2% in HSE06. Against four of tungsten's fluorides, which also lack spin–orbit coupling, r²SCAN+rVV10 overbound by a mean 7% (0.9 eV). Removal energies haven't been checked against measurements, and aren't etch rates. They can jump by several eV between coverages, with how well the hole heals. Of about 1,600 whose remaining atoms another calculation also reached, a fifth were over 10% lower with the rest in its lowest known form. RPBE's removal energies can be far below the others'. In one test each on Si, TiN and HfO₂, relaxing the slabs in RPBE at its own volume raised them by 1, 5 and 19% (up to 0.65 eV), which closed under a fifth of that difference. A second search, twice as hard and from another seed, ended over 0.05 eV a cell above or below the first in 3 of 78 plain overlayers, and in 33 of 76 rebuilt layers. Those 33 differed by a median 3% of the mean reaction energy (0.04 eV), and four by over 10%. On the same structures and one k-point, VASP differed from our DFT code by a mean 0.7% in both 173 reaction energies (0.01 eV) and 100 removal energies (0.03 eV).", "doubts": ["Some of these results are doubtful; see the notes after them."], "lowest_structure_in_r²SCAN+rVV10": "The added atoms lie on the surface, and break none of its back bonds.", "reaction_energies_eV (negative is downhill)": [{"reaction": "1/2 H₂(g) → H(surface)", "mean_from_the_starting_surface": {"r²SCAN+rVV10": -0.63, "RPBE": -0.42, "rev-vdW-DF2": -0.55}, "methods_on_its_sign": "they agree", "mean_from_1_to_2_in_the_cell": {"r²SCAN+rVV10": -0.64, "RPBE": -0.43, "rev-vdW-DF2": -0.56}}, {"reaction": "H(g) → H(surface)", "mean_from_the_starting_surface": {"r²SCAN+rVV10": -2.97, "RPBE": -2.71, "rev-vdW-DF2": -2.98}, "methods_on_its_sign": "they agree"}], "taking_off_an_atom": {"about": "The energy to take one atom of the surface into the gas, alone or with ligands from within 5 Å. PET-MAD-S ranked up to 12 unlike atoms that have enough within that reach, mostly with only their own and the nearest others, and DFT relaxed what the easiest of those left behind. That had no further search, so each value is an upper bound on its reaction's energy in this cell. A lone atom was taken from a modified site. Bonds and moves are net changes, since a like atom can drop into the hole. Only these products were tried.", "from_this_surface": [{"leaves_as": "Ru(g)", "its_unpaired_electrons_in_r²SCAN+rVV10": 4, "energy_eV": {"r²SCAN+rVV10": 7.95, "RPBE": 6.99, "rev-vdW-DF2": 8.28}, "methods_on_the_sign": "they agree", "bonds_cut": {"Ru–Ru": 8, "Ru–H": 1}, "net_bonds_gained_by_the_rest": {"Ru–H": 1}, "atoms_tried": 1, "largest_move_of_the_rest_Å": 1.11, "doubts": ["Some of these results are doubtful; see the notes after them."], "notes_on_the_results": {"doubts": ["It's magnetic in r²SCAN+rVV10 (12.9 μB over all atoms) but hardly or not at all in RPBE, so that may be r²SCAN's known excess of magnetism."]}}], "from_the_starting_surface": [{"leaves_as": "Ru(g)", "its_unpaired_electrons_in_r²SCAN+rVV10": 4, "energy_eV": {"r²SCAN+rVV10": 7.91, "RPBE": 6.92, "rev-vdW-DF2": 8.22}, "methods_on_the_sign": "they agree", "bonds_cut": {"Ru–Ru": 8}, "atoms_tried": 3, "largest_move_of_the_rest_Å": 0.07, "doubts": ["Some of these results are doubtful; see the notes after them."], "notes_on_the_results": {"doubts": ["It's magnetic in r²SCAN+rVV10 (13.0 μB over all atoms) but hardly or not at all in RPBE, so that may be r²SCAN's known excess of magnetism.", "In r²SCAN+rVV10 the program warned of: unconfirmed state.", "In RPBE the program warned of: unconfirmed state.", "In rev-vdW-DF2 the program warned of: unconfirmed state."]}}]}, "the_modified_layer": {"about": "All in r²SCAN+rVV10, as means over each group. For the surface's own atoms, two numbers are the values before and after the modification. Bonds are judged by distance. A back bond joins two of the starting surface's atoms, other than H and terminal groups, and counts as broken once it's 25% longer or another atom has gone into it. ICOHP (more negative for a stronger covalent bond, and not a bond energy) and the bond order ICOBI come from our DFT code's own, still provisional projection, and compare only between bonds of the same elements. Bader's charges are left out where their basins are in doubt. Löwdin's depend on the projection, and show only trends.", "added_atoms": [{"atoms": "2 H, bonded to 2 Ru", "height_over_those_Å": 1.23, "Bader_charge_e": -0.27, "Löwdin_charge_e": -0.2, "H–Ru": {"length_Å": 1.807, "ICOHP_eV": -2.14, "ICOBI": 0.33}}], "lowest_and_highest_added_atom_over_the_starting_top_Å": [1.26, 1.26], "mean_distance_to_the_nearest_like_added_atom_Å": {"H": 6.86}, "the_surface's_atoms": [{"atoms": "4 Ru, bonded to 1 H of the added atoms", "rise_Å": 0.03, "Bader_charge_e": [-0.04, 0.06], "change_of_Löwdin_charge_e": 0.06, "size_of_the_Hirshfeld_moment_μB": [0.75, 0.63], "back_bonds_an_atom": {"before": 8.0, "kept": 8.0}, "kept_back_bonds": {"to": "Ru", "length_Å": [2.627, 2.638], "ICOHP_eV": [-1.64, -1.55], "ICOBI": [0.386, 0.355]}}], "broken_back_bonds_in_the_cell": 0, "the_cell's_net_and_summed_absolute_moments_μB": {"before": [-0.0, 13.8], "after": [0.0, 13.5], "note": "6.9 of that last sum lies on the held atoms at the slab's back, and not in the modified layer."}}, "levels_eV": {"work_function_before_and_after": {"r²SCAN+rVV10": [4.86, 5.05], "RPBE": [4.57, 4.8], "rev-vdW-DF2": [5.01, 5.21]}, "its_change": {"r²SCAN+rVV10": 0.19, "RPBE": 0.23, "rev-vdW-DF2": 0.2}}, "other_structures": {"others_that_r²SCAN+rVV10_relaxed_to_within_0.01_to_0.2_eV_a_cell": 7, "some_with_other_sites_or_bonds (which needn't be the next lowest)": [{"r²SCAN+rVV10_energy_above_this_one_eV_a_cell": 0.04, "added_atoms": "2 H bonded to 3 Ru. Broken bonds of the surface's own: 0."}, {"r²SCAN+rVV10_energy_above_this_one_eV_a_cell": 1.03, "added_atoms": "1 H bonded to 3 Ru; 1 H bonded to 6 Ru, with at least one of those over 0.6 Å above it. Broken bonds of the surface's own: 0."}]}, "structure": {"about": "Relaxed in r²SCAN+rVV10, in Cartesian Å, and without its 32 deepest atoms.", "cell": [[10.788, 0.0, 0.0], [0.0, 8.504, 0.0], [0.0, 0.0, 27.0]], "added": ["H 1.35 3.20 10.90", "H 6.74 7.43 10.90"], "others": ["Ru 0.02 3.19 9.67", "Ru 2.67 3.19 9.67", "Ru 5.42 7.44 9.67", "Ru 8.07 7.44 9.67", "Ru 0.00 7.44 9.64", "Ru 2.70 7.44 9.64", "Ru 5.40 3.19 9.64", "Ru 8.09 3.19 9.64", "Ru 9.44 5.31 8.96", "Ru 4.05 5.31 8.96", "Ru 9.44 1.06 8.96", "Ru 4.05 1.06 8.96", "Ru 1.35 5.32 8.95", "Ru 6.74 5.30 8.95", "Ru 1.35 1.05 8.95", "Ru 6.74 1.07 8.95", "Ru 6.74 7.44 7.44", "Ru 1.35 3.19 7.44", "Ru 1.35 7.44 7.42", "Ru 6.74 3.19 7.42", "Ru 9.46 7.44 7.40", "Ru 4.03 7.44 7.40", "Ru 9.42 3.19 7.40", "Ru 4.06 3.19 7.40", "Ru 10.79 5.30 6.65", "Ru 2.70 5.30 6.65", "Ru 8.09 5.33 6.65", "Ru 5.39 5.33 6.65", "Ru 5.39 1.05 6.65", "Ru 8.09 1.05 6.65", "Ru 10.79 1.07 6.65", "Ru 2.70 1.07 6.65"]}, "notes_on_the_results": {"doubts": ["It's magnetic in r²SCAN+rVV10 (13.5 μB over all atoms) but hardly or not at all in RPBE, so that may be r²SCAN's known excess of magnetism.", "In r²SCAN+rVV10 the program warned of: unconfirmed state.", "In RPBE the program warned of: unconfirmed state.", "In rev-vdW-DF2 the program warned of: unconfirmed state.", "Of the starting surface: It's magnetic in r²SCAN+rVV10 (13.8 μB over all atoms) but hardly or not at all in RPBE, so that may be r²SCAN's known excess of magnetism."]}, "run_times": ["r²SCAN+rVV10 relaxation of the starting surface in our DFT code, with other functionals' single points (64 atoms): 5,924 s on 16 vCPUs (AMD EPYC).", "r²SCAN+rVV10 relaxations of a gas in our DFT code, with other functionals' single points, 3 runs (1 to 2 atoms): 29 to 407 s each on 8 vCPUs (AMD EPYC).", "relaxations with the treatment undone, on the learned potential PET-MAD-S (1.6): 24 s on 32 vCPUs (Intel Xeon).", "r²SCAN+rVV10 relaxations of the surfaces that products leave behind, in our DFT code, with other functionals' single points, 2 runs (63 to 65 atoms): 2,002 to 2,202 s each on 32 vCPUs (AMD EPYC, Intel Xeon).", "basin hopping on the learned potentials PET-MAD-XS and PET-MAD-S (1.6), 2 runs (66 atoms): 439 to 466 s each on 16 vCPUs (AMD EPYC).", "r²SCAN+rVV10 relaxations of a coverage's candidates in our DFT code, with other functionals' single points (66 atoms): 11,277 s on 32 vCPUs (Intel Xeon).", "relaxations with a learned potential, and not DFT (66 atoms): 1 s on one shared H100."]}